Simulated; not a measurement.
{"formula": "HfZrTiNi3PdAs4", "space_group": "Pm", "property": "Bader charges", "method": {"name": "r²SCAN, with Bader's analysis of the density", "program": "our DFT code", "known_error": "In our tests on over 100 crystals, our DFT code's and VASP's mean charges of an element differed by 0.01 e in the median, and by about 0.3 e at most, in perchlorates, where our DFT code's match a calculation with all the electrons."}, "notes": ["Sites are numbered by element in the order of the structure's list, and are given only where an element's atoms differ by 0.05 e or more.", "A Bader charge is not an oxidation state: in a salt it's usually smaller, and in an alloy it also counts how the atoms share the space.", "Our own script averages the atoms' charges, and gives any maximum of the density on a bond between two like atoms of a non-metal or metalloid to those atoms.", "Electrons between the atoms, as in an electride, count as an atom's unless the density has a maximum there.", "The values leave out spin–orbit coupling."], "structure": {"cell": {"a": 6.349, "b": 3.775, "c": 7.299, "beta": 90.77}, "sites": [["Hf", "1a", 0, 0, 0], ["Zr", "1b", 0.0663, 0.5, 0.3736], ["Ti", "1b", 0.5582, 0.5, 0.5093], ["Ni", "1a", 0.3796, 0, 0.2507], ["Ni", "1b", 0.1612, 0.5, 0.7521], ["Ni", "1b", 0.6675, 0.5, 0.1321], ["Pd", "1a", 0.8928, 0, 0.6297], ["As", "1a", 0.3001, 0, 0.5844], ["As", "1a", 0.7534, 0, 0.3058], ["As", "1b", 0.3015, 0.5, 0.0573], ["As", "1b", 0.7435, 0.5, 0.8205]], "relaxed_in": "r²SCAN", "starting_structure": "a calculated one from the Open Quantum Materials Database"}, "values": {"mean_charges_e": {"Hf": 1.69, "Zr": 1.59, "Ti": 1.43, "Ni": -0.17, "Pd": -0.61, "As": -0.9}, "charges_of_unlike_sites_e": {"Ni1": -0.24, "Ni2": -0.14, "Ni3": -0.12, "As1": -0.93, "As2": -1.1, "As3": -0.92, "As4": -0.66}, "mean_basin_volumes_Å3": {"Hf": 13.6, "Zr": 13.5, "Ti": 10.4, "Ni": 13.1, "Pd": 16.9, "As": 20.3}}, "ground_state": {"method": "r²SCAN", "program": "our DFT code", "energy_above_hull_meV_per_atom": 36, "magnetic_order": "none"}, "run_times": {"this_property": ["Our DFT code, r²SCAN single point with Bader charges (11 atoms, 500 k-points): 38 s on 16 vCPUs (Intel Xeon)."]}}